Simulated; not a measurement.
{"formula": "Ba5Cr3O12F", "space_group": "P6_3", "property": "orbital make-up of the electronic states", "method": {"name": "r²SCAN+U (U = 1 eV on Cr), with Löwdin's projections of the states", "program": "our DFT code", "known_error": "In our tests on eleven compounds of Cr to Ni, VASP's U, which acts on other orbitals than our DFT code's, gave the d states 1 to 9 points more of the valence edge, in one made the lowest empty state another band's, and moved the d states' centre up by up to 0.4 eV and the anion's p down by up to 0.6 in the five where those were compared, while another choice of orbitals often changes a share by 10 to 60% of itself."}, "notes": ["Our DFT code projects the states on free atoms' orbitals, made orthogonal by Löwdin's method, and our own script averages over energy, so counts and shares are approximate.", "A shell's centre is the mean energy of the middle 80% of its filled states, over all its element's atoms, and its marks are the means around their 10% and 90% points. Its count includes its share of the bonds, so a formally empty shell has one too.", "What a shell has below the lowest energy that is counted, as in the 2s bands of N, O and F, is left out, so its count can be short.", "Energies are from the valence-band top, and states are counted down to −12 eV, or −17 for Ba 5p. A shell may have gaps between its marks, so its centre is a mean and needn't be a level. Weight in a distant band can pull a mark far out, and the centre too.", "The U lowers the filled states of the shell that it acts on and raises the empty ones, so these figures depend on its size.", "The shares of the highest filled and the lowest empty state are means over any states that are degenerate with them. Those within 0.3 eV can differ, since a flatter band nearby can outweigh that state.", "The rest of the states lies in shells that aren't named, such as most elements' outer s, or in no orbital, as between the atoms. Most metals' empty p shells aren't projected on, so their neighbours' counts and shares take in part of that weight.", "The empty d shell of Ba is projected on for the shares, and not for the counts.", "The d shell of Ba is wide enough to take in part of the neighbours' states, so its weight in the filled states can be too high.", "These states are calculated without spin–orbit coupling, which would split Ba 5p.", "The remaining notes are on the crystal's structure and ground state.", "r²SCAN+U can choose the wrong magnetic order, or give one to a crystal that really has none.", "With a U, an order of the d orbitals can distort a crystal far more than it really does."], "caution": "The crystal's structure or ground state is in some doubt; see the notes after the results.", "values": {"filled_shells": {"Ba 5p": {"electrons_per_atom": 5.9, "centre_eV": -12.18, "lower_mark_eV": -12.4, "upper_mark_eV": -11.2}, "Cr 3d": {"electrons_per_atom": 3.9, "centre_eV": -4.95, "lower_mark_eV": -5.6, "upper_mark_eV": -1.6}, "O 2p": {"electrons_per_atom": 4.9, "centre_eV": -3.92, "lower_mark_eV": -5.3, "upper_mark_eV": -2.6}, "F 2p": {"electrons_per_atom": 5.7, "centre_eV": -4.6, "lower_mark_eV": -4.9, "upper_mark_eV": -4.3}}, "shares_within_0.3_eV_of_the_valence_band_top_percent": {"Cr 3d": 47, "O 2p": 44, "Ba 5d": 4, "the rest": 4}, "shares_within_0.3_eV_of_the_conduction_band_bottom_percent": {"Cr 3d": 56, "O 2p": 35, "Ba 5d": 4, "the rest": 5}, "shares_of_the_highest_filled_state_percent": {"O 2p": 48, "Cr 3d": 46, "Ba 5d": 2, "the rest": 4}, "shares_of_the_lowest_empty_state_percent": {"Cr 3d": 56, "O 2p": 33, "Ba 5d": 5, "the rest": 6}, "other_spins_edge_below_the_valence_band_top_eV": 2.42, "other_spins_edge_above_the_conduction_band_bottom_eV": 0.83, "top_and_bottom_have_opposite_spins": false}, "structure": {"cell": {"a": 10.4, "c": 7.867}, "sites": [["Ba", "2b", "1/3", "2/3", 0], ["Ba", "2b", "1/3", "2/3", 0.5002], ["Ba", "6c", 0.0153, 0.2554, 0.253], ["Cr", "6c", 0.0334, 0.4018, 0.7539], ["O", "6c", 0.085, 0.34, 0.5815], ["O", "6c", 0.0969, 0.3564, 0.929], ["O", "6c", 0.1259, 0.5907, 0.7496], ["O", "6c", 0.1547, 0.6758, 0.2527], ["F", "2a", 0, 0, 0.2779]], "relaxed_in": "r²SCAN+U (U = 1 eV on Cr)", "starting_structure": "a calculated one from the Materials Project"}, "ground_state": {"method": "r²SCAN+U", "program": "our DFT code", "energy_above_hull_meV_per_atom": 0, "magnetic_order": "ferromagnetic", "kind_of_order_is_decided_in_this_method": false}, "notes_on_the_results": {"notes": ["The highest energy at which Ba 5p holds most of the states is −11.91 eV, and the next band begins 6.00 eV above that.", "The remaining notes are on the crystal's structure and ground state.", "The crystal's relaxation began in space group P6_3/m with 42 atoms in the primitive cell, and didn't keep that symmetry.", "The magnetic order is undecided, since the lowest states are too close to rank with confidence.", "The electrons with a U may settle in several states, and this is the lowest that a search found in this cell.", "In our tests on oxides of tetravalent or pentavalent Cr, so narrow a gap in r²SCAN with a U was typically a quarter of HSE06's. So it may be several times too narrow, though the only one that we could set against measurement was too wide."]}, "run_times": {"this_property": ["Our DFT code, r²SCAN+U single point with density of states, 2 runs (42 atoms, 4×4×4 k-mesh, 252-point k-mesh for the density of states, spin-polarised): 5.4 to 7.3 min each on 16 vCPUs (AMD EPYC).", "Of these, the runs added for the analysis of the shells (methods run: r²SCAN+U) used 1.9 vCPU-hours.", "Of these, the runs added for the analysis of the band edges (methods run: r²SCAN+U) used 86 vCPU-minutes.", "A calculation may also rest on runs that weren't added for it."]}}